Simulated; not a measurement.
{"formula": "Ca2LaNbO6", "space_group": "Pc", "property": "point defect", "of": {"defect": "W on Nb's site"}, "method": {"name": "HSE06 supercell at one k-point, with the atoms held where r²SCAN left them after a search in PBEsol, and corrected for its size", "program": "VASP 6.6.1, with our DFT code for the band gap and the permittivities, and pydefect 0.10.1 for the correction"}, "notes": ["Charges from +1 to −1 were calculated, in a supercell of 80 atoms whose images lie 11.3 Å apart. There, at one mean-value k-point, away from Γ, VASP relaxed nine defect structures with PBEsol, and then, with r²SCAN, the best at each charge that the defect held. A relaxation stops, often at its first step in the second functional, once it is predicted to gain under 4 meV more in the first or 8 meV in the second, and that gain is counted. One that runs out of steps may have up to 50 meV left. The size correction (after Kumagai and Oba) uses a static permittivity of 25 to 46 by axis.", "Where W has a partly filled d or f shell, its levels are less sure, since its structures and spins come from semilocal functionals, and a hybrid too can misplace such a shell.", "Each charge's spin was chosen at a k-point that splits degenerate levels, and in PBEsol unless another came close there, so a higher one may be the true one. Only the nearest neighbours are listed, so longer bonds may be left out.", "Spin–orbit coupling is left out, though it is strong in the 5d shell of W, so any level or spin that involves that shell is less sure.", "The remaining notes are on the crystal's structure and ground state.", "In a wide-gap oxide of Ti, V, Nb, Ta, Mo or W, the gap in r²SCAN is typically 0 to 15% below the measured edge of absorption, by our tests."], "caution": "Some of these results are doubtful; see the notes after them.", "structure": {"cell": {"a": 5.658, "b": 5.903, "c": 9.924, "beta": 124.66}, "sites": [["Ca", "2a", 0, 0.1942, 0], ["Ca", "2a", 0.2284, 0.2478, 0.7461], ["La", "2a", 0.461, 0.3036, 0.4913], ["Nb", "2a", 0.7265, 0.2474, 0.2437], ["O", "2a", 0.0674, 0.0676, 0.2998], ["O", "2a", 0.3893, 0.4273, 0.1934], ["O", "2a", 0.4823, 0.0314, 0.6762], ["O", "2a", 0.617, 0.2978, 0.0165], ["O", "2a", 0.8454, 0.1949, 0.4751], ["O", "2a", 0.9694, 0.4706, 0.8139]], "relaxed_in": "r²SCAN", "starting_structure": "a guess, made by putting other elements into another crystal's structure, and relaxing or resizing it with learned potentials"}, "values": {"host_band_gap_eV": 5.1, "stable_charges": [1, 0, -1], "transition_levels": [{"charges": "+1/0", "above_valence_band_eV": 3.88, "below_conduction_band_eV": 1.22}, {"charges": "0/-1", "above_valence_band_eV": 4.39, "below_conduction_band_eV": 0.71}]}, "ground_state": {"method": "r²SCAN", "program": "our DFT code", "energy_above_hull_meV_per_atom": 0, "magnetic_order": "none"}, "notes_on_the_results": {"notes": ["VASP then ran HSE06 on three of the defect's structures and on the perfect cell, with the atoms held. Those are the states that were stable in r²SCAN or might become so, with any other spin that lay lowest in PBEsol but that neither of the two could hold, and the hybrid hasn't tested any other charge. The valence-band top is the perfect cell's highest level, moved by r²SCAN's step from its k-point to the true top, and the gap of 5.1 eV is HSE06's by our DFT code.", "As the Fermi level rises through the gap, the defect's charge goes from +1 to 0, then −1. (+1/0) lies 3.88 eV above the valence-band top and 1.22 eV below the conduction-band bottom. (0/−1) lies 4.39 eV above the valence-band top and 0.71 eV below the conduction-band bottom.", "Counting from the valence-band top, the study from r²SCAN's energies, in the same gap, has (+1/0) at 3.98 eV; (0/−1) at 4.43 eV.", "At a charge of +1, it has 6 O at 1.93 Å, where Nb had 6 O at 1.98 to 2.02 Å. At a charge of 0, with one unpaired electron and 84% of the atoms' spin on one W, it has 6 O at 1.97 to 2.00 Å, where Nb had 6 O at 1.98 to 2.02 Å. At a charge of −1, with two unpaired electrons and 85% of the atoms' spin on one W, it has 6 O at 2.02 to 2.06 Å, where Nb had 6 O at 1.98 to 2.02 Å.", "In the study in r²SCAN, the last electron at a charge of −1 is bound hardly more deeply, if at all, than one that traps itself in the perfect crystal, which gains 0.62 eV with its self-interaction avoided. So it may belong or pass to the host, and that charge may not be stable. In such a compound of Nb, HSE06's gap may be too wide as well as too narrow, and the levels' depths err with it."], "on_the_method": {"known_error": "Twenty donors' levels were 0.13 eV from measured ones on average, but the eight deeper than 0.1 eV were 0.3 off and the worst 1.2."}}, "run_times": {"this_property": ["Our DFT code, r²SCAN single point (20 atoms, 36 k-points): 14 s on 4 vCPUs (AMD EPYC).", "Our DFT code, HSE06 single point with band energies (20 atoms, 24 k-points, bands at 3 k-points): 99 s on 16 vCPUs (AMD EPYC).", "Our DFT code, r²SCAN single point with band energies (20 atoms, 80 k-points, bands at 4 k-points): 27 s on 4 vCPUs (AMD EPYC).", "Our DFT code, r²SCAN DFPT Γ-point phonons, permittivity and Born charges with their ground state (20 atoms, 36 k-points, further k-points of its own for the field's response): 48 s on 16 vCPUs (AMD EPYC).", "pydefect, finite-size charge corrections, 11 runs: 2 to 4 s each on 4 vCPUs (AMD EPYC), summing to 33 s.", "Its runs, timed or not, include those on the perfect crystal, and the semilocal search for the defect's structures."]}}